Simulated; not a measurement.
{"formula": "Na2TlBiSe4", "space_group": "P2/m", "property": "spin–orbit splittings at the band edges", "method": {"name": "r²SCAN with spin–orbit coupling", "program": "dft", "known_error": "In our tests on 11 semiconductors with no atom heavier than tellurium, r²SCAN's split-off energies were typically 5% under the measured ones (in Carrier and Wei, arXiv:cond-mat/0403409), while its gaps are usually too narrow, and its spin splittings have had only one test against measurement (Sakano et al., arXiv:1205.3005)."}, "notes": ["The bands, and so the gap, were made self-consistent with spin–orbit coupling, with no atom moved.", "The crystal has an inversion, which with time reversal keeps every level twofold, so no band's spins are split.", "Coordinates of k are in the reciprocal axes of the conventional cell.", "The remaining notes are on the crystal's structure and ground state.", "Without spin–orbit coupling, the gap in r²SCAN+rVV10 of a compound of Pb, Bi or Po can be far wider than the real one, as it is in PbTe and Bi₂Te₃."], "values": {"r²SCAN_gap_without_the_coupling_eV": 0.13, "r²SCAN_gap_with_the_coupling_eV": 0.13, "valence_top_at": "near k = (0.5, 0.16, 0)", "conduction_bottom_at": "zone-boundary point k = (0.5, 0.5, −0.5)", "valence_spin_splitting_meV": 0, "valence_spin_splitting_coefficient_α_eV_Å": 0, "conduction_spin_splitting_meV": 0, "conduction_spin_splitting_coefficient_α_eV_Å": 0}, "structure": {"cell": {"a": 7.125, "b": 4.125, "c": 7.387, "beta": 108.91}, "sites": [["Na", "1a", 0, 0, 0], ["Na", "1e", 0.5, 0.5, 0], ["Tl", "1f", 0, 0.5, 0.5], ["Bi", "1g", 0.5, 0, 0.5], ["Se", "2m", 0.2365, 0, 0.7334], ["Se", "2n", 0.2488, 0.5, 0.258]], "relaxed_in": "r²SCAN+rVV10", "starting_structure": "a calculated one from the Alexandria database"}, "ground_state": {"method": "r²SCAN+rVV10", "program": "dft", "energy_above_hull_meV_per_atom": 19, "magnetic_order": "none"}, "notes_on_the_results": {"notes": ["Without the coupling, neither edge is a threefold level that lies clear of the other bands, so no split-off energy is given."]}, "run_times": {"this_property": ["r²SCAN single point, 2 runs (8 atoms): 8 s (50 k-points) and 20 s (200 k-points) on 4 vCPUs (Intel Xeon).", "r²SCAN single point with band energies (8 atoms, 120 k-points, bands at 193 k-points): 15 s on 16 vCPUs (Intel Xeon).", "r²SCAN single point with band energies, 2 runs (8 atoms, 120 k-points): 17 s (bands at 15 k-points) and 23 s (bands at 55 k-points) on 4 vCPUs (Intel Xeon).", "r²SCAN+SOC single point with band energies (8 atoms, 80 k-points, with a search for the band edges over many further k-points): 30 s on 16 vCPUs (Intel Xeon).", "Together these used 17 vCPU-minutes."]}}